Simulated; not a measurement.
{"formula": "MnRuIrAl", "space_group": "F-43m", "property": "plasma frequency and Fermi velocity", "method": {"name": "r²SCAN", "program": "The DFT code and BoltzTraP2 26.3.1", "known_error": "In our tests on 28 metals, its plasma frequencies missed the measured ones by 13% in the median and were mostly too high, most of all in the magnets Fe and FeSn, at 1.7 and 2.6 times the measured."}, "notes": ["BoltzTraP2 interpolated the bands from 213 irreducible k-points. The sums over the Fermi surface are at 300 K, without spin–orbit coupling, averaged over magnetic domains. The plasma frequency is Drude's, unscreened. All electrons are taken to have one mean free path λ, which isn't calculated. Correlations that make electrons heavier are left out.", "These are the figures of the magnetic order that is given, and can change much with that order.", "The remaining notes are on the crystal's structure and ground state.", "r²SCAN can give a metal moments that are too large, or that the real one lacks, and can choose the wrong order."], "values": {"plasma_frequency_eV": 3.84, "rms_fermi_velocity_1e5_m_per_s": 3.91, "resistivity_times_mean_free_path_1e-16_ohm_m2": 13.8}, "structure": {"cell": {"a": 5.988}, "sites": [["Mn", "4a", 0, 0, 0], ["Ru", "4c", 0.25, 0.25, 0.25], ["Ir", "4d", 0.75, 0.75, 0.75], ["Al", "4b", 0.5, 0.5, 0.5]], "relaxed_in": "r²SCAN", "starting_structure": "a calculated one from the Alexandria database"}, "ground_state": {"method": "r²SCAN", "program": "dft", "energy_above_hull_meV_per_atom": 0, "magnetic_order": "antiferromagnetic"}, "notes_on_the_results": {"notes": ["On their own k-mesh, these sums have 0.50 states per eV and atom at the Fermi level."]}, "run_times": {"this_property": ["r²SCAN single point with band energies, 3 runs (8 atoms, 864 k-points, spin-polarised): from 13 s (bands at 98 k-points) to 28 s (bands at 320 k-points) on 16 vCPUs (AMD EPYC), summing to 60 s.", "BoltzTraP2, band interpolation and Boltzmann transport, 2 runs (8 atoms, 12 bands): 5 s (98 irreducible k-points) and 6 s (213 irreducible k-points) on 4 vCPUs (AMD EPYC).", "Together these used 17 vCPU-minutes."]}}